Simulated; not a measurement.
{"formula": "NdP3O9", "space_group": "C222_1", "property": "large polarons", "method": {"name": "r²SCAN, by Fröhlich's model and Feynman's solution of it, from the band masses, the Born charges and the vibrations at Γ", "program": "our DFT code", "known_error": "In our tests on six simple semiconductors and halides, the electrons' coupling lay within 20% of the value that follows from measurements in five (listed by Devreese, arXiv:cond-mat/0004497) and was half of it in CuCl (whose measured phonon we took from memory), and holes, edges of d or f bands and compounds of Pb, Bi or Po weren't tested; none of those tests used our PAW files with 4f in the core."}, "notes": ["With 4f held in the core, the band edges are those of the other electrons, and the real crystal may have a 4f level between them.", "Masses are in electron masses, at the polar phonons' energy from each band edge, and α is the Fröhlich coupling. The model leaves out short-range forces, which can trap a carrier whatever its α.", "Here k is in the reciprocal vectors of the cell that is given.", "The remaining notes are on the crystal's structure and ground state.", "Nd is calculated as trivalent, with its 4f electrons held in the core, so their moment and levels are left out. Its PAW file is pslibrary's, regenerated with an added f projector that was set by agreement with VASP.", "The gap in r²SCAN is usually too narrow, but the 4f levels that are left out, above all Pr's and Tb's, can really lie inside a wide gap, and make the real one narrower still."], "caution": "The crystal's structure or ground state is in some doubt; see the notes after the results.", "structure": {"cell": {"a": 8.556, "b": 11.214, "c": 7.319}, "sites": [["Nd", "4a", 0.1235, 0, 0], ["P", "4a", 0.7485, 0, 0], ["P", "8c", 0.01, 0.3254, 0.4535], ["O", "4b", 0, 0.3763, 0.25], ["O", "8c", 0.0202, 0.1957, 0.0404], ["O", "8c", 0.1384, 0.3911, 0.9564], ["O", "8c", 0.1531, 0.02, 0.6677], ["O", "8c", 0.1546, 0.3732, 0.5374]], "relaxed_in": "r²SCAN", "starting_structure": "a measured one from the Crystallography Open Database"}, "values": {"electron_frohlich_coupling": 2.8, "electron_polaron_binding_meV": 175, "electron_polaron_mass_m_e": 1.0, "hole_frohlich_coupling": null, "hole_polaron_binding_meV": null, "hole_polaron_mass_m_e": null, "mean_longitudinal_polar_phonon_meV": 60}, "ground_state": {"method": "r²SCAN", "program": "our DFT code", "energy_above_hull_meV_per_atom": 0, "magnetic_order_without_4f_moments": "none"}, "notes_on_the_results": {"notes": ["ε∞ is 2.66 and ε₀ is 6.77, and 1/ε∞ − 1/ε₀, as a mean over directions, is 0.228. The longitudinal polar modes that screen most lie between 22 and 165 meV. One mean stands for them only roughly.", "Electrons, at Γ: the conductivity mass is 0.56, and α uses ⟨√m⟩² = 0.57. Summed over the polar modes, α is 2.80, and with a mean phonon of 60 meV the length √(ħ/2mω) is 10.6 Å. The polaron is bound by 175 meV, and its mass is 1.0.", "Holes, at the zone-boundary point k = (0, 0, 0.5): their bands are flat in some direction, so they have no mass, and the model doesn't apply.", "The remaining notes are on the crystal's structure and ground state.", "Learned potentials relaxed some other structures of this formula and put them higher, and DFT didn't calculate them, so one may still be lower."]}, "run_times": {"this_property": ["Our DFT code, r²SCAN DFPT Γ-point phonons, permittivity and Born charges with their ground state (26 atoms, 32 k-points): 11 min on 16 vCPUs (AMD EPYC).", "Our DFT code, r²SCAN single point with band energies, 2 runs (26 atoms, 32 k-points, bands at 56 k-points): 18 to 19 s each on 16 vCPUs (AMD EPYC).", "Our DFT code, r²SCAN single point with band energies, 2 runs (26 atoms, 32 k-points): 17 s (bands at 6 k-points) and 18 s (bands at 4 k-points) on 4 vCPUs (AMD EPYC).", "Together these used 3.2 vCPU-hours."]}}